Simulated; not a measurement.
{"formula": "Na3PrNd2Te6", "space_group": "C2/m", "property": "band gap", "method": {"name": "HSE06, without phonons or spin–orbit coupling, but for the values that name the coupling", "program": "our DFT code", "known_error": "In our tests on six semiconductors with 4f electrons in the core, HSE06's gap was narrower than the measured one, mostly an edge of absorption, by 0.35 eV on average and by up to 0.6."}, "notes": ["HSE06's band edges were sought on its k-mesh, at points where the ground state's bands lie at or near their edges, and where its own levels pointed to a narrower gap. So a place that symmetry doesn't fix is usually taken from those bands, and is only rough.", "Real 4f levels can lie within the gap, and absorb light below it.", "Coordinates of k are in the reciprocal axes of the conventional cell.", "The remaining notes are on the crystal's structure and ground state.", "Pr and Nd are calculated as trivalent, with their 4f electrons held in the core, so those moments and levels are left out. Their PAW files are pslibrary's, regenerated with an added f projector that was set by agreement with VASP.", "The ground state's values with spin–orbit coupling are our DFT code's without it, plus the changes that VASP finds in r²SCAN, since our DFT code can't add it with our PAW files that hold 4f electrons in the core."], "caution": "The crystal's structure or ground state is in some doubt; see the notes after the results.", "values": {"band_gap_eV": 1.71, "gap_type": "indirect", "valence_top_at": "Γ", "conduction_bottom_at": "zone-boundary point k = (0, 1, 0)", "least_direct_gap_eV": 2.26, "least_direct_gap_at": "near k = (0, 0.78, 0)", "band_gap_with_spin_orbit_eV": 1.42, "least_direct_gap_with_spin_orbit_eV": 2.13}, "structure": {"cell": {"a": 7.841, "b": 13.58, "c": 7.884, "beta": 109.35}, "sites": [["Na", "2a", 0, 0, 0], ["Na", "4g", 0, 0.3339, 0], ["Pr", "2d", 0, 0.5, 0.5], ["Nd", "4h", 0, 0.1667, 0.5], ["Te", "4i", 0.2461, 0, 0.7438], ["Te", "8j", 0.2488, 0.3324, 0.7438]], "relaxed_in": "r²SCAN+rVV10", "starting_structure": "a calculated one from the Alexandria database"}, "ground_state": {"method": "r²SCAN+rVV10", "program": "our DFT code", "energy_above_hull_meV_per_atom": 0, "band_gap_eV": 1.38, "band_gap_with_spin_orbit_eV": 1.09, "magnetic_order_without_4f_moments": "none"}, "notes_on_the_results": {"notes": ["The gap with spin–orbit coupling is HSE06's, less the 0.29 eV that the coupling takes from the gap in VASP's r²SCAN on this structure. That is only an estimate, and may be too wide, since VASP's band edges weren't searched for. The least direct gap with it is estimated in the same way. The coupling can't be added in our DFT code, since our PAW files with 4f electrons in the core are only scalar-relativistic.", "The remaining notes are on the crystal's structure and ground state.", "The ground state's band edges weren't searched for again with spin–orbit coupling, so its gap with that may be too wide."]}, "run_times": {"this_property": ["Our DFT code, HSE06 single point with band energies (12 atoms, 36 k-points, bands at 5 k-points): 3.9 min on 16 vCPUs (Intel Xeon)."]}}